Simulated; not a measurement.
{"formula": "Ca3YGa4", "space_group": "P4/mmm", "property": "Bader charges", "method": {"name": "r²SCAN, with Bader's analysis of the density", "program": "our DFT code", "known_error": "In our tests on over 100 crystals, our DFT code's and VASP's mean charges of an element differed by 0.01 e in the median, and by about 0.3 e at most, in perchlorates, where our DFT code's match a calculation with all the electrons."}, "notes": ["A Bader charge is not an oxidation state: in a salt it's usually smaller, and in an alloy it also counts how the atoms share the space.", "Our own script averages the atoms' charges, and gives any maximum of the density on a bond between two like atoms of a non-metal or metalloid to those atoms.", "Electrons between the atoms, as in an electride, count as an atom's unless the density has a maximum there."], "structure": {"cell": {"a": 3.616, "c": 14.585}, "sites": [["Ca", "1a", 0, 0, 0], ["Ca", "2g", 0, 0, 0.2526], ["Y", "1b", 0, 0, 0.5], ["Ga", "2h", 0.5, 0.5, 0.1274], ["Ga", "2h", 0.5, 0.5, 0.3811]], "relaxed_in": "r²SCAN", "starting_structure": "a calculated one from the Alexandria database"}, "values": {"mean_charges_e": {"Ca": 1.3, "Y": 1.46, "Ga": -1.34}, "mean_basin_volumes_Å3": {"Ca": 14.7, "Y": 17.5, "Ga": 32.3}}, "ground_state": {"method": "r²SCAN", "program": "our DFT code", "energy_above_hull_meV_per_atom": 69, "magnetic_order": "none"}, "run_times": {"this_property": ["Our DFT code, r²SCAN single point with Bader charges (8 atoms, 484 k-points): 19 s on 4 vCPUs (AMD EPYC)."]}}